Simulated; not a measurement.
{"formula": "LiAmSiO4", "space_group": "P2_1/c", "property": "Bader charges", "method": {"name": "r²SCAN, with Bader's analysis of the density", "program": "our DFT code", "known_error": "In our tests on over 100 crystals, our DFT code's and VASP's mean charges of an element differed by 0.01 e in the median, and by about 0.3 e at most, in perchlorates, where our DFT code's match a calculation with all the electrons."}, "notes": ["Sites are numbered by element in the order of the structure's list, and are given only where an element's atoms differ by 0.05 e or more.", "A Bader charge is not an oxidation state: in a salt it's usually smaller, and in an alloy it also counts how the atoms share the space.", "Our own script averages the atoms' charges, and gives any maximum of the density on a bond between two like atoms of a non-metal or metalloid to those atoms.", "The values leave out spin–orbit coupling.", "The remaining notes are on the crystal's structure and ground state.", "Nearly all the compounds of Am from which the hull is built are copies of like elements' compounds, so a missing competing phase is likelier than usual.", "A partly filled 5f shell has several states in r²SCAN, and a calculation can end in one that is up to 0.1 eV per atom above the lowest, with another gap and another ranking of the magnetic orders. In our tests against measurement, r²SCAN bound trivalent americium too weakly, by about 0.8 eV for each Am atom, and tetravalent by 0.4. So it can make americium divalent where it really isn't.", "The ground state's moments on americium are the spins alone, without the orbital moments that spin–orbit coupling brings. In trivalent americium, the usual kind, the orbital moment cancels the spin, so americium may really have no moment.", "r²SCAN puts the filled 5f levels of americium too high and the empty ones too low, so the real gap may be much wider than r²SCAN's, as it was by 1.5 to 2 eV in our tests of three dioxides.", "The ground state's two gaps alone don't show whether spin–orbit coupling has inverted the bands.", "With spin–orbit coupling a gap in r²SCAN is usually too narrow, unless the bands are inverted, so it needn't be nearer the real one than the gap without.", "r²SCAN can choose the wrong magnetic order, or give one to a crystal that really has none."], "values": {"mean_charges_e": {"Li": 0.9, "Am": 2.14, "Si": 3.3, "O": -1.59}, "charges_of_unlike_sites_e": {"O1": -1.62, "O2": -1.58, "O3": -1.56, "O4": -1.58}, "mean_basin_volumes_Å3": {"Li": 3.3, "Am": 18.1, "Si": 2.8, "O": 16.2}}, "structure": {"cell": {"a": 5.542, "b": 6.289, "c": 11.079, "beta": 112.52}, "sites": [["Li", "4e", 0.0698, 0.1341, 0.4281], ["Am", "4e", 0.4482, 0.6231, 0.6485], ["Si", "4e", 0.0875, 0.6529, 0.3572], ["O", "4e", 0.1715, 0.6614, 0.9685], ["O", "4e", 0.2154, 0.065, 0.9417], ["O", "4e", 0.2276, 0.1406, 0.2204], ["O", "4e", 0.2271, 0.6611, 0.2507]], "relaxed_in": "r²SCAN", "starting_structure": "a guess, made by putting other elements into another crystal's structure, with its cell estimated from like compounds, by learned potentials and a fit to DFT's volumes"}, "ground_state": {"method": "r²SCAN", "program": "our DFT code", "energy_above_hull_meV_per_atom": 12, "magnetic_order": "antiferromagnetic"}, "run_times": {"this_property": ["Our DFT code, r²SCAN single point with Bader charges (28 atoms, 108 k-points, spin-polarised): 60 s on 16 vCPUs (Intel Xeon)."]}}